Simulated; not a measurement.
{"formula": "Y3Mg4Cu4", "space_group": "Immm", "property": "electric field gradients and quadrupole couplings", "method": {"name": "r²SCAN", "program": "dft", "known_error": "In our tests on 74 crystals, 83 quadrupole couplings of various elements lay typically 10% from the measured ones, and within 25% four times in five, though small ones can be far off."}, "notes": ["The gradients are for atoms at rest. Vzz is the tensor's principal value of largest size. A coupling is the size of eQVzz/h, for the isotope's tabulated quadrupole moment Q (Stone, IAEA, INDC(NDS)-0833, 2021). A site's number counts its element's sites in the structure's order."], "caution": "Some of these results are doubtful; see the notes after them.", "structure": {"cell": {"a": 3.771, "b": 8.02, "c": 15.034}, "sites": [["Y", "2a", 0, 0, 0], ["Y", "4j", 0.5, 0, 0.3889], ["Mg", "8l", 0, 0.3125, 0.3276], ["Cu", "4h", 0, 0.1944, 0.5], ["Cu", "4i", 0, 0, 0.2428]], "relaxed_in": "r²SCAN", "starting_structure": "a guess, made by putting other elements into a known structure and scaling its cell"}, "values": {"sites": {"Y1": {"Vzz_1e21_V_per_m2": -3.76, "asymmetry": 0.69}, "Y2": {"Vzz_1e21_V_per_m2": -5.14, "asymmetry": 0.63}, "Mg": {"Vzz_1e21_V_per_m2": -1.12, "asymmetry": 0.76, "isotope": "25Mg", "quadrupole_coupling_size_MHz": 5.4, "highest_NQR_line_MHz": 1.49}, "Cu1": {"Vzz_1e21_V_per_m2": 2.28, "asymmetry": 0.01, "Vzz_axis": "along a", "isotope": "63Cu", "quadrupole_coupling_size_MHz": 12.1, "highest_NQR_line_MHz": 6.06}, "Cu2": {"Vzz_1e21_V_per_m2": 1.23, "asymmetry": 0.93, "Vzz_axis": "along a", "isotope": "63Cu", "quadrupole_coupling_size_MHz": 6.53, "highest_NQR_line_MHz": 3.71}}}, "ground_state": {"method": "r²SCAN", "program": "dft", "energy_above_hull_meV_per_atom": 57, "magnetic_order": "none"}, "notes_on_the_results": {"notes": ["At Cu1, a coarser mesh of k-points changes the gradient by 6%.", "At Cu2, a coarser mesh of k-points changes the gradient by 13%.", "By Löwdin's projections, Cu1's d orbitals hold 9.73 electrons, and dxy + dx²−y² − (dxz + dyz)/2 − dz² is +0.01, with z along the axis of Vzz; Cu2's d orbitals hold 9.81 electrons, and dxy + dx²−y² − (dxz + dyz)/2 − dz² is +0.01, with z along the axis of Vzz. These counts move charge from anions to cations, so they compare only between sites with like neighbours, and to about 0.03 electron. A positive imbalance makes Vzz more positive, but uneven p orbitals, which aren't counted, often outweigh it.", "At Y1, Y2 and Mg, a coarser mesh of k-points may change the gradient by up to a quarter, or by 0.04 × 10²¹ V/m² where it is small.", "Where the asymmetry is near 1, Vzz's sign and axis say little."]}, "run_times": {"this_property": ["r²SCAN single point with electric field gradients (11 atoms, 1,080 k-points): 22 s on 16 vCPUs (AMD EPYC).", "r²SCAN single point with electric field gradients (11 atoms, 400 k-points): 34 s on 4 vCPUs (AMD EPYC).", "r²SCAN single point (11 atoms, 400 k-points): 43 s on 4 vCPUs (AMD EPYC).", "Together these used 11 vCPU-minutes."]}}